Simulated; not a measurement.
{"formula": "BaGe4O9", "space_group": "P321", "property": "effective masses", "method": {"name": "r²SCAN without spin–orbit coupling or phonons, as the bare bands' conductivity masses, averaged over each edge's carriers at 300 K", "program": "The DFT code and BoltzTraP2 26.3.1"}, "notes": ["A carrier's mass is the harmonic mean over directions.", "The distance to the next band is the least at one k-point, among the states within 0.1 eV of the edge.", "Values are capped at 50 mₑ. A heavier mass is only rough, and the interpolation's noise can make it far too light.", "The remaining notes are on the crystal's structure and ground state.", "The gap in r²SCAN is typically 20 to 30% too narrow, by our tests."], "caution": "Some of these results are doubtful; see the notes after them.", "values": {"electron_mass_mₑ": 0.39, "electron_masses_by_direction_mₑ": {"in the ab plane": 0.4, "along c": 0.38}, "electron_density_of_states_mass_mₑ": 0.39, "effective_density_of_conduction_states_at_300_K_per_cm3": 6e+18, "conduction_bottom_at": "Γ", "distance_to_the_next_conduction_band_eV": 1.57, "hole_mass_mₑ": 4.9, "hole_masses_by_direction_mₑ": {"in the ab plane": "over 50", "along c": 1.7}, "hole_density_of_states_mass_mₑ": 12, "effective_density_of_valence_states_at_300_K_per_cm3": 1e+21, "valence_top_at": "Γ", "distance_to_the_next_valence_band_eV": 0.0}, "structure": {"cell": {"a": 11.65, "c": 4.755}, "sites": [["Ba", "3e", 0.332, 0, 0], ["Ge", "1a", 0, 0, 0], ["Ge", "2d", "1/3", "2/3", 0.101], ["Ge", "3f", 0.821, 0, 0.5], ["Ge", "6g", 0.1498, 0.6625, 0.5916], ["O", "3f", 0.5179, 0, 0.5], ["O", "6g", 0.0636, 0.1518, 0.2352], ["O", "6g", 0.1115, 0.7868, 0.6916], ["O", "6g", 0.182, 0.5884, 0.8752], ["O", "6g", 0.2502, 0.5137, 0.3256]], "relaxed_in": "r²SCAN", "starting_structure": "a calculated one from the Materials Project"}, "ground_state": {"method": "r²SCAN", "program": "dft", "energy_above_hull_meV_per_atom": 0, "magnetic_order": "none"}, "notes_on_the_results": {"notes": ["Holes, whose edge lies at Γ: 53 mₑ in the ab plane and 1.72 along c, with a harmonic mean of 4.85. Their density-of-states mass, with all bands and valleys, is 12.0 mₑ. At the edge's own wavevector, the next band lies 0.05 eV lower. Among the states within 0.1 eV of the edge, that vertical distance falls to zero."], "on_the_method": {"known_error": "We have no test on bands as narrow as its holes', whose masses depend strongly on the functional, and whose real carriers often hop as small polarons, while in our tests the electrons' masses of 12 semiconductors were 8% off HSE06's."}}, "run_times": {"this_property": ["r²SCAN single point with band energies, 5 runs (42 atoms, 20 k-points): from 25 s (bands at 20 k-points) to 5.5 min (bands at 320 k-points) on 16 vCPUs (AMD EPYC), summing to 15 min.", "BoltzTraP2, band interpolation and Boltzmann transport (42 atoms, 13 bands, 255 irreducible k-points): 5 s on 4 vCPUs (AMD EPYC).", "Together these used 4.0 vCPU-hours."]}}